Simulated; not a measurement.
{"formula": "BaTiSeS2", "space_group": "P4/mmm", "property": "relaxed structure and formation energy", "method": {"name": "r²SCAN", "program": "dft", "known_error": "On compounds other than oxides and halides in our tests, it missed measured formation enthalpies by 0.06 eV per atom and volumes by 1.6% on average. Its competing phases and elements may have used any of our builds. Put on one zero, their energies agreed within 0.13 meV per atom in nine of ten, but about one magnetic run in fifty ended in another state."}, "notes": ["A learned potential took the relaxation's first steps, and DFT finished it. No distortion of lower symmetry was looked for, except any that an order of spins or orbitals brings, so the crystal may be unstable against one.", "The hull is built from a list of measured and predicted phases of these elements, in the same method. Most of those were relaxed by a learned potential and then loosely by DFT, which in a few left the potential's cell as it was.", "In our tests the cohesive energies of 22 transition metals missed by 0.4 eV per atom on average, and a compound carries its elements' errors in proportion.", "Our list of phases has no other structure of this formula, so none was compared."], "caution": "Some of these results are doubtful; see the notes after them.", "structure": {"cell": {"a": 4.803, "c": 5.106}, "sites": [["Ba", "1a", 0, 0, 0], ["Ti", "1d", 0.5, 0.5, 0.5], ["Se", "1c", 0.5, 0.5, 0], ["S", "2e", 0, 0.5, 0.5]], "relaxed_in": "r²SCAN", "before_relaxation": {"source": "a calculated one from the Alexandria database", "space_group": "P4/mmm", "cell": {"a": 4.822, "c": 5.127}, "sites": [["Ba", "1a", 0, 0, 0], ["Ti", "1d", 0.5, 0.5, 0.5], ["Se", "1c", 0.5, 0.5, 0], ["S", "2e", 0, 0.5, 0.5]]}}, "values": {"formation_energy_eV_per_atom": -1.81, "energy_above_hull_meV_per_atom": 82, "cohesive_energy_eV_per_atom": 4.84, "band_gap_eV": 0.0, "states_at_fermi_level_per_eV_per_atom": 0.18, "unenhanced_sommerfeld_coefficient_mJ_per_K2_per_mol_of_atoms": 0.41, "density_g_per_cm3": 4.63, "volume_Å3_per_atom": 23.56, "magnetic_order": "none", "dimensions_of_bonding": 3, "is_polar": false, "nearest_neighbours_Å": {"Ti–S": 2.4, "Ti–Se": 2.55, "Ba–Se": 3.4}, "neighbours": {"Ba": "4 Se at 3.40 Å and 8 S at 3.51 Å [BaSe₄S₈ cuboctahedron]", "Ti": "4 S at 2.40 Å and 2 Se at 2.55 Å [TiS₄Se₂ octahedron]", "Se": "2 Ti at 2.55 Å (180° apart) and 4 Ba at 3.40 Å", "S": "2 Ti at 2.40 Å (180° apart) and 4 Ba at 3.51 Å"}, "lowest_mixture_of_other_formulas": [{"formula": "BaTiS3", "space_group": "Cc", "share_of_atoms": 0.6, "formation_energy_eV_per_atom": -1.951, "structure_is_from": "Alexandria"}, {"formula": "Ba2TiSe4", "space_group": "P2_1/m", "share_of_atoms": 0.28, "formation_energy_eV_per_atom": -1.972, "structure_is_from": "Alexandria"}, {"formula": "TiSeS", "space_group": "P3m1", "share_of_atoms": 0.12, "formation_energy_eV_per_atom": -1.402, "structure_is_from": "the Materials Project"}], "energy_above_that_mixture_meV_per_atom": 82}, "notes_on_the_results": {"notes": ["The states at the Fermi level are averaged over about 0.1 eV. Its bands overlap so little that this average may be what gives it most of them, so they and the Sommerfeld coefficient are only rough.", "Through its 4 Se and 8 S, Ba shares faces with 6 Ba and 8 Ti, and corners with 12 Ba. Through its 2 Se and 4 S, Ti shares faces with 8 Ba, and corners with 6 Ti (Ti–S/Se–Ti 180°).", "The formation energy is relative to bcc Ba, ω-Ti (lower in r²SCAN than its usual form), trigonal Se and orthorhombic S₈.", "No lower state came from starting with parallel spins.", "It has no gap, as the valence and conduction bands overlap, by at least 0.17 eV.", "Its bands, in r²SCAN, touch or overlap only slightly, and that functional can close a real gap."]}, "run_times": {"relaxation_and_ground_state": ["The learned potential PET-MAD, first guess at the structure, which DFT may not use (5 atoms): 14 s on 4 vCPUs (AMD EPYC).", "r²SCAN single point, 5 runs (5 atoms): from 10 s (5×5×5 k-mesh, spin-polarised) to 17 s (700 k-points) on 4 vCPUs (Intel Xeon), summing to 70 s.", "r²SCAN relaxation (5 atoms, 320 k-points, 5 steps): 17 s on 4 vCPUs (Intel Xeon).", "r²SCAN single point with band energies, 2 runs (5 atoms, 360 k-points): 10 s (bands at 12 k-points) and 16 s (bands at 193 k-points) on 4 vCPUs (Intel Xeon).", "r²SCAN single point with band energies (5 atoms, 360 k-points, bands at 558 k-points): 8 s on 16 vCPUs (Intel Xeon).", "Together these used 11 vCPU-minutes."]}}